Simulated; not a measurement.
{"formula": "KHTeOF4", "space_group": "P2_1", "property": "orbital make-up of the electronic states", "method": {"name": "r²SCAN, with Löwdin's projections of the states", "program": "our DFT code", "known_error": "In our tests on 61 crystals, our DFT code and VASP agreed within 0.05 eV on a centre and 1 point on a share nine times in ten, but another choice of orbitals often changes a share by 10 to 60% of itself, and typically moves a centre by 0.1 eV, or by 0.3 for an early metal's d and 0.7 for a metal's p."}, "notes": ["Our DFT code projects the states on free atoms' orbitals, made orthogonal by Löwdin's method, and our own script averages over energy, so counts and shares are approximate.", "A shell's centre is the mean energy of the middle 80% of its filled states, over all its element's atoms, and its marks are the means around their 10% and 90% points. Its count includes its share of the bonds, so a formally empty shell has one too.", "What a shell has below the lowest energy that is counted, as in the 2s bands of N, O and F, is left out, so its count can be short.", "Energies are from the valence-band top, and states are counted down to −12 eV, or −17 for K 3p and Te 5s. A shell may have gaps between its marks, so its centre is a mean and needn't be a level. Weight in a distant band can pull a mark far out, and the centre too.", "The shares of the highest filled and the lowest empty state are means over any states that are degenerate with them. Those within 0.3 eV can differ, since a flatter band nearby can outweigh that state.", "The rest of the states lies in shells that aren't named, such as most elements' outer s, or in no orbital, as between the atoms. Most metals' empty p shells aren't projected on, so their neighbours' counts and shares take in part of that weight.", "These states are calculated without spin–orbit coupling, which would split Te 5p.", "The remaining notes are on the crystal's structure and ground state.", "The gap of a halide in r²SCAN is typically 25 to 35% too narrow, by our tests."], "caution": "The crystal's structure or ground state is in some doubt; see the notes after the results.", "structure": {"cell": {"a": 4.965, "b": 6.824, "c": 7.575, "beta": 105.94}, "sites": [["K", "2a", 0.1686, 0, 0.2911], ["H", "2a", 0.25, 0.4582, 0.3713], ["Te", "2a", 0.4436, 0.9358, 0.8294], ["O", "2a", 0.4304, 0.393, 0.3844], ["F", "2a", 0.0866, 0.0158, 0.6321], ["F", "2a", 0.1722, 0.3418, 0.0387], ["F", "2a", 0.3389, 0.6509, 0.7809], ["F", "2a", 0.4009, 0.7038, 0.179]], "relaxed_in": "r²SCAN", "starting_structure": "a calculated one from the Materials Project"}, "values": {"filled_shells": {"K 3p": {"electrons_per_atom": 6.0, "centre_eV": -10.31, "lower_mark_eV": -10.4, "upper_mark_eV": -10.1}, "H 1s": {"electrons_per_atom": 0.3, "centre_eV": -5.83, "lower_mark_eV": -9.4, "upper_mark_eV": -3.5}, "Te 5s": {"electrons_per_atom": 1.5, "centre_eV": -7.36, "lower_mark_eV": -10.1, "upper_mark_eV": -0.1}, "Te 5p": {"electrons_per_atom": 1.6, "centre_eV": -4.18, "lower_mark_eV": -5.9, "upper_mark_eV": -0.1}, "O 2p": {"electrons_per_atom": 5.0, "centre_eV": -2.54, "lower_mark_eV": -6.6, "upper_mark_eV": -0.7}, "F 2p": {"electrons_per_atom": 5.6, "centre_eV": -2.78, "lower_mark_eV": -5.1, "upper_mark_eV": -1.4}}, "shares_within_0.3_eV_of_the_valence_band_top_percent": {"F 2p": 58, "Te 5s": 21, "Te 5p": 15, "O 2p": 3, "the rest": 3}, "shares_within_0.3_eV_of_the_conduction_band_bottom_percent": {"Te 5p": 52, "F 2p": 13, "O 2p": 5, "Te 5s": 2, "H 1s": 1, "the rest": 26}, "shares_of_the_highest_filled_state_percent": {"F 2p": 58, "Te 5s": 22, "Te 5p": 16, "O 2p": 2, "the rest": 2}, "shares_of_the_lowest_empty_state_percent": {"Te 5p": 46, "F 2p": 8, "O 2p": 5, "H 1s": 3, "Te 5s": 1, "the rest": 36}}, "ground_state": {"method": "r²SCAN", "program": "our DFT code", "energy_above_hull_meV_per_atom": 0, "magnetic_order": "none"}, "notes_on_the_results": {"notes": ["The highest energy at which K 3p holds most of the states is −10.21 eV, and the next band begins 0.20 eV above that.", "The remaining notes are on the crystal's structure and ground state.", "The crystal's relaxation moved far from the starting structure."]}, "run_times": {"this_property": ["Our DFT code, r²SCAN single point with density of states (16 atoms, 96 k-points, 768-point k-mesh for the density of states): 46 s on 16 vCPUs (AMD EPYC)."]}}